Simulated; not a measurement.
{"formula": "CsPbPuI6", "space_group": "P312", "property": "relaxed structure and formation energy", "method": {"name": "r²SCAN+rVV10", "program": "dft", "known_error": "On compounds of Pa to Cm in our tests, with or without rVV10, it missed over 50 measured formation enthalpies by 0.07 to 0.08 eV per atom and 147 volumes by 2.2% on average."}, "notes": ["A learned potential took the relaxation's first steps, and DFT finished it. No distortion of lower symmetry was looked for, except any that an order of spins or orbitals brings, so the crystal may be unstable against one.", "The values with spin–orbit coupling rest on a further run, with no atom moved and the spins started along c. All the others leave it out. With Pa to Cm we haven't tested the coupling's effect on the formation energy against measurement, and it can differ much between functionals and between programs.", "The hull is built from a list of measured and predicted phases of these elements, in the same method. Most of those were relaxed by a learned potential and then loosely by DFT, which in a few left the potential's cell as it was.", "In our tests the cohesive energies of Th to Cm missed by up to 1 eV per atom.", "Without spin–orbit coupling, which lowers free atoms of Tl, Pb, Bi and Po, the cohesive energy is too high.", "The density takes Pu's mass number as 244.", "The formation energy is relative to bcc Cs, fcc Pb, distorted δ-Pu (not its usual form, antiferromagnetic in r²SCAN+rVV10, unlike the real metal) and solid I₂.", "Our list of phases has no other structure of this formula, so none was compared.", "A partly filled 5f shell has several states in r²SCAN, and a calculation can end in one that is up to 0.1 eV per atom above the lowest, with another gap and another ranking of the magnetic orders.", "The moments on plutonium are the spins alone, without the orbital moment, which opposes the spin and is usually as large or larger. The real moments on plutonium, and their order, may be quite different, or they may vanish. With five 5f electrons plutonium's real moment is about 1 μB at most, and with six it is zero, so a larger spin here doesn't mean a larger real moment.", "Plutonium has no stable isotope, so this crystal is radioactive.", "With spin–orbit coupling a gap in r²SCAN+rVV10 is usually too narrow, so it needn't be nearer the real one than the gap without.", "r²SCAN+rVV10 can choose the wrong magnetic order, or give one to a crystal that really has none."], "caution": "Some of these results are doubtful; see the notes after them.", "structure": {"cell": {"a": 8.206, "c": 7.82}, "sites": [["Cs", "1a", 0, 0, 0], ["Pb", "1d", "1/3", "2/3", 0.5], ["Pu", "1f", "2/3", "1/3", 0.5], ["I", "6l", 0.3896, 0.0106, 0.7387]], "relaxed_in": "r²SCAN+rVV10", "before_relaxation": {"source": "a calculated one from the Alexandria database", "space_group": "P312", "cell": {"a": 8.224, "c": 8.503}, "sites": [["Cs", "1a", 0, 0, 0], ["Pb", "1d", "1/3", "2/3", 0.5], ["Pu", "1f", "2/3", "1/3", 0.5], ["I", "6l", 0.3821, 0.0135, 0.7188]]}}, "values": {"formation_energy_eV_per_atom": -1.249, "energy_above_hull_meV_per_atom": 44, "cohesive_energy_eV_per_atom": 3.06, "band_gap_eV": 1.05, "gap_is_direct": true, "least_direct_gap_eV": 1.05, "density_g_per_cm3": 4.9, "volume_Å3_per_atom": 50.67, "magnetic_order": "ferromagnetic", "kind_of_order_is_decided_in_this_method": false, "net_moment_μB_per_formula_unit": 5.0, "formation_energy_with_spin_orbit_eV_per_atom": -1.197, "band_gap_with_spin_orbit_eV": 0.9, "dimensions_of_bonding": 3, "is_polar": false, "nearest_neighbours_Å": {"Pu–I": 3.11, "Pb–I": 3.22, "Cs–I": 3.76}, "neighbours": {"Cs": "6 I at 3.76 Å [CsI₆ octahedron, angles 85 to 93°]", "Pb": "6 I at 3.22 Å [PbI₆ octahedron, angles 81 to 101°]", "Pu": "6 I at 3.11 Å [PuI₆ octahedron, angles 85 to 101°]", "I": "1 Pu at 3.11 Å, 1 Pb at 3.22 Å and 1 Cs at 3.76 Å"}, "lowest_mixture_of_other_formulas": [{"formula": "CsPbI3", "space_group": "Pnma", "share_of_atoms": 0.556, "formation_energy_eV_per_atom": -1.196, "structure_is_from": "the Materials Project"}, {"formula": "PuI3", "space_group": "Cmcm", "share_of_atoms": 0.444, "formation_energy_eV_per_atom": -1.414, "structure_is_from": "the Materials Project"}], "energy_above_that_mixture_meV_per_atom": 44}, "notes_on_the_results": {"notes": ["Through its 6 I, Pb shares edges with 3 Pu. Through its 6 I, Pu shares edges with 3 Pb. That count leaves out Cs.", "The magnetic order is undecided, since the lowest states are too close to rank with confidence. The spins lie 7.9 Å or more apart and hardly couple, so they would be paramagnetic at all but the lowest temperatures.", "A distortion to a lower symmetry strains the crystal by up to 1.3% and shifts atoms by up to 0.05 Å, which is averaged out in the structure that is given.", "The band gap is direct, at a point near k = (0.2, 0.2, 0.33). Both edges of the gap belong to the majority spin. The valence bands are as high at M, to within 0.01 eV. r²SCAN puts the filled 5f levels of plutonium too high and the empty ones too low, so the real gap may be much wider than r²SCAN's, as it was by 1.5 to 2 eV in our tests of three dioxides. Here k is in the reciprocal axes of the conventional cell.", "Spin–orbit coupling changes the gap by at most a third, and on average narrows the direct gaps by under a third of the least one, so the bands are taken not to be inverted by it."]}, "run_times": {"relaxation_and_ground_state": ["The learned potential PET-OMat, first guess at the structure, which DFT may not use (9 atoms): 7 s on 4 vCPUs (AMD EPYC).", "r²SCAN+rVV10 single point, 4 runs (9 atoms, spin-polarised): from 65 s (4×4×4 k-mesh, light settings) to 2.5 min (96 k-points) on 4 vCPUs (Intel Xeon), summing to 7.2 min.", "r²SCAN+rVV10 single point, 8 runs (spin-polarised): from 38 s (18 atoms, 32 k-points, light settings) to 3.8 min (9 atoms, 90 k-points) on 16 vCPUs (Intel Xeon), summing to 14 min.", "r²SCAN+rVV10 relaxation, 7 runs (spin-polarised): from 64 s (9 atoms, 4×4×4 k-mesh, 2 steps) to 33 min (18 atoms, 24 k-points, 17 steps) on 16 vCPUs (Intel Xeon), summing to 87 min.", "r²SCAN+rVV10 single point with band energies, 3 runs (9 atoms, spin-polarised): from 76 s (16 k-points, bands at 16 k-points) to 5.7 min (90 k-points, bands at 71 k-points) on 16 vCPUs (Intel Xeon), summing to 11 min.", "r²SCAN+rVV10+SOC single point with band energies, 2 runs (9 atoms, 16 k-points): 4.2 min (bands at 16 k-points) and 23 min (with a search for the band edges over many further k-points) on 16 vCPUs (Intel Xeon).", "Together these used 38 vCPU-hours."]}}